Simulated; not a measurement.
{"formula": "K2ReCl6", "space_group": "P4/mnc", "property": "magnetic ground state among collinear orders", "method": {"name": "r²SCAN+rVV10", "program": "dft", "known_error": "On insulators without a U in our tests, it told rightly whether a magnet has a net moment or is an antiferromagnet in 124 of 135, missed measured ordered moments by 0.4 μB on average, and gave an order to 9 of 22 that really have none. Its competing phases and elements may have used any of our builds. Put on one zero, their energies agreed within 0.13 meV per atom in nine of ten, but about one magnetic run in fifty ended in another state."}, "notes": ["The moments are spins alone, and a site's is that within a sphere whose radius is about 0.4 of its atom's shortest bond. That holds only a third to three quarters of a 4d or 5d ion's spin.", "A label such as Cl1 counts that element's sites, in the structure's order.", "The values with spin–orbit coupling rest on a further run, with no atom moved and the spins started along c. All the others leave it out.", "Without a U, the gap in r²SCAN+rVV10 of a compound with moments on an open d shell can be several times too narrow.", "The magnetic orders were compared without spin–orbit coupling, which is strong on Re, and can change which is lowest."], "caution": "Some of these results are doubtful; see the notes after them.", "structure": {"cell": {"a": 6.819, "c": 9.917}, "sites": [["K", "4d", 0, 0.5, 0.25], ["Re", "2a", 0, 0, 0], ["Cl", "4e", 0, 0, 0.2384], ["Cl", "8h", 0.2125, 0.273, 0]], "relaxed_in": "r²SCAN+rVV10", "starting_structure": "a calculated one from the Open Quantum Materials Database"}, "values": {"magnetic_order": "antiferromagnetic", "kind_of_order_is_decided_in_this_method": true, "net_moment_μB_per_formula_unit": 0.0, "site_moments_μB": {"Re": [1.82, -1.82], "Cl1": [0.05, -0.05], "Cl2": [0.05, -0.05]}, "with_spin_orbit": {"sizes_of_spin_moments_μB": {"Re": 1.78}}, "without_it_on_the_same_k_points": {"sizes_of_spin_moments_μB": {"Re": 1.82}}, "list_of_orders": [{"order": "the ground state's order (spins opposed in none of the Re–Re pairs at 6.82 Å and all at 6.92 Å)", "energy_meV_per_magnetic_atom": -15.0}, {"order": "spins opposed in all of the Re–Re pairs at 6.82 Å and half at 6.92 Å", "energy_meV_per_magnetic_atom": -14.8}, {"order": "spins opposed in half of the Re–Re pairs at 6.82 Å and half at 6.92 Å", "energy_meV_per_magnetic_atom": -11.3}, {"order": "spins opposed in none of the Re–Re pairs at 6.82 Å and half at 6.92 Å", "energy_meV_per_magnetic_atom": -7.7}, {"order": "parallel spins", "energy_meV_per_magnetic_atom": 0}]}, "ground_state": {"method": "r²SCAN+rVV10", "program": "dft", "energy_above_hull_meV_per_atom": 0}, "notes_on_the_results": {"notes": ["By their coarse meshes of k-points, the list's energies can be several meV off.", "Spins are parallel out to 6.82 Å, and opposed in all of the Re–Re pairs at 6.92 Å and in none at 9.64 Å. The spins form alternating (001) layers, 5.0 Å apart. With its spins parallel, the net moment is 3.00 μB per formula unit, which counts the spin outside the spheres too.", "This is the lowest state found from six collinear starts. The list's distances and energies, per Re, are from rougher runs with fewer k-points, on the structure relaxed from parallel spins. With the full k-points, and relaxed only where that promised a gain, this state lies 15.1 meV per Re below parallel spins. Relaxing this order promised next to no gain, so its structure is the one to which the parallel start relaxed. The list leaves out the state without moments, which lies at +1377."]}}